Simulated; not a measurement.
{"formula": "Mg2B25", "space_group": "P-4n2", "property": "magnetic moments under pressure", "method": {"name": "r²SCAN, from cells of slightly less and more volume with the shape and atoms relaxed, at 0 K", "program": "dft", "known_error": "In our tests of r²SCAN on three strongly magnetic metals, the net moment's fall with pressure was within 12% of the measured one in two of them, but three times too small in YFe₂, and in 29 crystals whose d ln m/d ln V was 1 or more, another meta-GGA found no magnetic order in half, and typically differed by a factor of two in the rest."}, "notes": ["The remaining notes are on the crystal's structure and ground state.", "r²SCAN can give a metal moments that are too large, or that the real one lacks, and can choose the wrong order."], "structure": {"cell": {"a": 9.063, "c": 5.051}, "sites": [["Mg", "2a", 0, 0, 0], ["Mg", "2c", 0, 0.5, 0.25], ["B", "2b", 0, 0, 0.5], ["B", "8i", 0.0773, 0.2407, 0.9149], ["B", "8i", 0.0807, 0.3264, 0.5983], ["B", "8i", 0.0921, 0.7694, 0.0879], ["B", "8i", 0.0997, 0.6921, 0.4154], ["B", "8i", 0.1211, 0.1343, 0.619], ["B", "8i", 0.2371, 0.2527, 0.4156]], "relaxed_in": "r²SCAN", "starting_structure": "a guess, made by putting other elements into another crystal's structure, and relaxing or resizing it with learned potentials"}, "values": {"log_moment_slope_with_log_volume": null, "hydrostatic_bulk_modulus_GPa": 204}, "ground_state": {"method": "r²SCAN", "program": "dft", "energy_above_hull_meV_per_atom": 0, "magnetic_order": "ferromagnetic"}, "notes_on_the_results": {"notes": ["With 2% less and more volume (steps of 0.02 in ln V), and the shape and atoms relaxed, in the same magnetic order, the pressure changes by +4.22 and −3.93 GPa, which is a bulk modulus of 204 GPa. Each 1% of volume changes a by 0.33% and c by 0.34%.", "The moments are too weak for a slope, at 0.039 μB per atom. From the squeezed cell to the stretched one, the integral of the spin density's size is 0.039, 0.039 and 0.040 μB per atom."]}, "run_times": {"this_property": ["r²SCAN relaxation in a fixed cell, 5 runs (54 atoms, 250 k-points, spin-polarised): from 3.4 min (2 steps) to 7.3 min (5 steps) on 16 vCPUs, summing to 24 min."]}}